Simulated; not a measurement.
{"formula": "V3S", "space_group": "P4_2/nbc", "property": "orbital make-up of the electronic states", "method": {"name": "r²SCAN, with Löwdin's projections of the states", "program": "our DFT code", "known_error": "In our tests on 61 crystals, our DFT code and VASP agreed within 0.05 eV on a centre and 1 point on a share nine times in ten, but another choice of orbitals often changes a share by 10 to 60% of itself, and typically moves a centre by 0.1 eV, or by 0.3 for an early metal's d and 0.7 for a metal's p."}, "notes": ["Our DFT code projects the states on free atoms' orbitals, made orthogonal by Löwdin's method, and our own script averages over energy, so counts and shares are approximate.", "A shell's centre is the mean energy of the middle 80% of its filled states, over all its element's atoms, and its marks are the means around their 10% and 90% points. Its count includes its share of the bonds, so a formally empty shell has one too.", "Energies are from the Fermi level, and states are counted down to −17 eV. A shell may have gaps between its marks, so its centre is a mean and needn't be a level. Weight in a distant band can pull a mark far out, and the centre too.", "Densities of states are of both spins, and are converged to about 5%, except beside narrow peaks and in dips. Those at the Fermi level are averaged over about 0.1 eV, so beside a steep edge they take in its tail.", "The rest of the states lies in shells that aren't named, such as most elements' outer s, or in no orbital, as between the atoms. Most metals' empty p shells aren't projected on, so their neighbours' counts and shares take in part of that weight."], "structure": {"origin_choice": 2, "cell": {"a": 9.276, "c": 4.625}, "sites": [["V", "8h", 0.6026, 0.25, 0], ["V", "8j", 0.0471, 0.0471, 0.25], ["V", "8j", 0.6603, 0.6603, 0.25], ["S", "8i", 0.5409, 0.25, 0.5]], "relaxed_in": "r²SCAN", "starting_structure": "a calculated one from the Materials Project"}, "values": {"filled_shells": {"V 3d": {"electrons_per_atom": 4.1, "centre_eV": -1.99, "lower_mark_eV": -5.4, "upper_mark_eV": -0.5}, "S 3p": {"electrons_per_atom": 4.4, "centre_eV": -7.09, "lower_mark_eV": -8.3, "upper_mark_eV": -5.5}}, "states_at_the_fermi_level_per_eV_per_atom": 0.63, "mean_states_per_eV_per_atom_in_ranges_from_the_fermi_level": {"−1.5 to 0 eV": 0.82, "−0.3 to 0 eV": 0.55, "0 to 0.3 eV": 0.79, "0 to 1.5 eV": 1.1}, "shares_at_the_fermi_level_percent": {"V 3d": 92, "S 3p": 2, "the rest": 6}, "states_at_the_fermi_level_per_eV_per_atom_of_its_element": {"V 3d": 0.77, "S 3p": 0.05}}, "ground_state": {"method": "r²SCAN", "program": "our DFT code", "energy_above_hull_meV_per_atom": 32, "magnetic_order": "none"}, "notes_on_the_results": {"notes": ["Within 1.5 eV of the Fermi level the density of states, per eV and atom and averaged over about 0.1 eV, is highest (1.46) at +1.30 eV. Within 1.5 eV of the Fermi level it is lowest (0.55) at −0.15 eV."]}, "run_times": {"this_property": ["Our DFT code, r²SCAN single point with density of states (32 atoms, 128 k-points, 686-point k-mesh for the density of states): 1.7 min on 16 vCPUs (AMD EPYC)."]}}